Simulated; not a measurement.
{"formula": "HfTi3Sn2C2", "space_group": "P3m1", "property": "band gap", "method": {"name": "HSE06, without phonons or spin–orbit coupling", "program": "dft", "known_error": "In our tests HSE06 closed several narrow gaps, of up to 0.3 eV, and an optical one of 0.75 eV. A zero can also be false where the real crystal has a lower symmetry."}, "values": {"band_gap_eV": 0.0, "band_gap_with_spin_orbit_eV": null}, "structure": {"cell": {"a": 3.209, "c": 13.924}, "sites": [["Hf", "1a", 0, 0, 0], ["Ti", "1a", 0, 0, 0.3408], ["Ti", "1b", "1/3", "2/3", 0.4984], ["Ti", "1b", "1/3", "2/3", 0.8304], ["Sn", "1a", 0, 0, 0.6646], ["Sn", "1b", "1/3", "2/3", 0.1757], ["C", "1c", "2/3", "1/3", 0.4197], ["C", "1c", "2/3", "1/3", 0.9088]], "relaxed_in": "r²SCAN", "starting_structure": "a calculated one from the Open Quantum Materials Database"}, "ground_state": {"method": "r²SCAN", "program": "dft", "energy_above_hull_meV_per_atom": 16, "band_gap_eV": 0.0, "band_gap_with_spin_orbit_eV": 0.0, "magnetic_order": "none"}, "notes_on_the_results": {"notes": ["HSE06 with spin–orbit coupling wasn't run, since so plain a metal would have no gap with it either."]}, "run_times": {"this_property": ["HSE06 single point with band energies (8 atoms, 144 k-points, bands at 4 k-points): 37 s on 16 vCPUs (AMD EPYC)."]}}